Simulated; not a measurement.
{"fragment": "Ti(CH2)(CH3)Cp2", "formula": "TiC12H15", "abbreviations": {"Cp": "cyclopentadienyl, C5H5"}, "face": "TiN(100)", "about": "Part of a network of reactions for the thermal atomic layer deposition of TiN on itself. The slab was cut from the crystal at rev-vdW-DF2's lattice (a = 4.230 Å), and is 6.4 Å thick, with its lowest 50% of atoms held and N and Ti outermost. In rev-vdW-DF2 it had the lowest surface energy of 6 endings with the film's own formula, of 6 low-index faces that aren't polar, each in its smallest cell. In rev-vdW-DF2's tests of this slab with Cl, CO and an adatom, a finer k-mesh than the energies' moved an energy of adsorption by up to 0.03 eV (1.4%), a wider cell (where the site was the same) by 0.010 eV (0.5%), and more held layers by 0.12 eV (6.2%), where the percentages are of those energies' mean size. Its low work function can bring the program's warning of density in the vacuum, but 7.5 Å more vacuum moved the energies of NH₃, NH₂ and Br by under 0.001 eV (0.1% of their binding). Vibrations are taken on a rigid slab, so by the reduced mass the stretch of a bond to one of its N, other than H's, can be a quarter or more too low.", "method": "Plane-wave PAW DFT. rev-vdW-DF2 made the structures and vibrations, from starts that learned potentials proposed, and r²SCAN+rVV10, optB88-vdW and RPBE are single points on those structures. optB88-vdW is close kin to rev-vdW-DF2, so their agreement shows little, and RPBE has no dispersion, so it binds large fragments too weakly. A star marks what is adsorbed. Each fragment is alone in its cell on a clean face, where a film that grows is crowded and rough. Energies are electronic, with no zero-point energy unless they say so. The slab is Ti60N60, with its lowest 60 atoms held, in a cell of 1.34 nm² by 27.5 Å, with a dipole correction. Its k-mesh is 2×2 shifted for structures and 2×2 shifted for energies, which are extrapolated from a Gaussian smearing of 0.2 eV. Each energy had a search for lower electronic states. rev-vdW-DF2's also tested for a magnet, and the other methods have spin only where it found one. Free molecules and solids were relaxed in rev-vdW-DF2 too, in cells and meshes of their own, and each method has one cutoff for them and the slab. Atoms count as bonded within 1.22 times the sum of their covalent radii plus 0.1 Å, and hollows of different stacking aren't told apart. Wavenumbers are with the slab held still, so by the reduced mass the stretch of a bond to one of its atoms is too low, by up to about half where that atom is much the lighter.", "search": "The learned potential PET-MAD relaxed 112 starts, which were made by docking it at random sites. It then tried 96 changes to the lowest. Another learned potential relaxed 144 more starts. DFT relaxed 4 of the proposed structures.", "known_errors": ["Against 9 binding energies of H, O and small molecules on Ru, Rh and Ir, derived from measurements, the mean absolute error was 0.33 eV (29% of the mean size) in rev-vdW-DF2, 0.49 (43%) in r²SCAN+rVV10, 0.33 (29%) in optB88-vdW and 0.29 (25%) in RPBE. In rev-vdW-DF2, all of them were too strong. RPBE's error is mostly that of NH₃ and two alkanes, which it binds too weakly or not at all. In rev-vdW-DF2, 7 differences between them of over 0.2 eV (0.61 on average) were 25% off, and 100% had the right sign. So rev-vdW-DF2 missed our pass mark (0.2 eV and 25%, with differences under 50% off and 85% right in sign). Trends between faces are barely tested. No measured case had a halogen, a precursor or a large ligand, or was on Mo or a compound.", "In all 26 whole reactions that were checked against tabulated enthalpies (of metal halides, carbonyls and RuO₄), all four methods put the way from the gaseous precursor to the film too far uphill, by a mean 1.6 to 1.9 eV a molecule (47% to 57% of the mean size). Their spread doesn't show this error, and how it's shared among the steps is unknown.", "A random 75 early fragments were searched again, about three times as hard and from another seed. In rev-vdW-DF2 that found a state over 0.1 eV lower (3% of a mean formation energy) in 6 of them, by at most 0.8 eV. The larger ones among them had had about 50 to 65 starts on PET-MAD, where later ones have 112."], "first_starts_that_became_something_else_on_PET-MAD": {"Ti(cyclo[CH(CH2)CHCHCHCH])(CH3)(Cp)*": 30, "Ti(C2H5)Cp2*": 23, "Ti(CH3)Cp2* + CH2*": 8, "Ti(CH2)Cp2* + CH3*": 2, "others": 1}, "formation_energy_eV": {"reaction": "Ti(solid) + 12 CH4(g) → Ti(CH2)(CH3)Cp2* + 16.5 H2(g)", "r²SCAN+rVV10": 12.34, "optB88-vdW": 10.9, "RPBE": 14.46, "signs": "agree"}, "in_rev-vdW-DF2": {"bonded": "C to 1 Ti (×2)", "bonds_to_the_slab_Å": {"C2–Ti(s)": [2.28], "C5–Ti(s)": [2.66]}, "own_bonds_Å": {"Ti1–C2": 2.08, "Ti1–C5": 2.21, "Ti1–C9": 2.43, "Ti1–C11": 2.43, "C9–C11": 1.42, "Ti1–C13": 2.4, "C11–C13": 1.41, "Ti1–C15": 2.4, "C13–C15": 1.42, "Ti1–C17": 2.43, "C9–C17": 1.42, "C15–C17": 1.41, "Ti1–C19": 2.43, "Ti1–C21": 2.4, "C19–C21": 1.41, "Ti1–C23": 2.4, "C21–C23": 1.42, "Ti1–C25": 2.43, "C23–C25": 1.41, "Ti1–C27": 2.43, "C19–C27": 1.42, "C25–C27": 1.42}, "bader_charge_e": -0.58, "bader_charges_e": {"Ti1": 1.69, "C2": -0.78, "C5": -0.4, "C9": -0.12, "C11": -0.11, "C13": -0.14, "C15": -0.14, "C17": -0.11, "C19": -0.11, "C21": -0.14, "C23": -0.14, "C25": -0.11, "C27": -0.12}, "work_function_eV": {"clean": 3.18, "with_it": 3.27}, "d_band_centre_of_the_bonded_atoms_when_clean_eV": 0.79, "largest_move_of_a_slab_atom_Å": 0.27, "wavenumbers_cm-1": "34 40 41 43 64 67 77 146 198 216 223 230 241 266 270 276 313 319 328 387 464 467 529 587 596 597 600 613 723 753 758 760 781 794 800 808 809 830 832 833 836 875 885 888 895 988 1005 1010 1011 1016 1051 1054 1058 1061 1133 1134 1250 1253 1308 1367 1369 1372 1374 1377 1431 1433 1437 1438 1441 2892 2937 3002 3004 3004 3106 3108 3134 3139 3145 3149 3151 3154 3162 3168", "poses_and_their_eV_above_it_on_the_structures_mesh": [["C to 1 Ti (×2)", 0.0], ["C to 1 Ti", 0.18]], "structure_Å": "Ti1 0.00 0.00 3.89; C2 -0.34 1.39 2.38; H3 0.37 2.23 2.34; H4 -1.36 1.81 2.35; C5 0.43 -1.72 2.58; H6 1.30 -1.37 2.00; H7 0.67 -2.70 3.03; H8 -0.49 -1.80 1.99; C9 2.32 0.68 3.62; H10 2.70 0.85 2.61; C11 2.33 -0.56 4.30; H12 2.74 -1.49 3.93; C13 1.69 -0.38 5.55; H14 1.54 -1.14 6.31; C15 1.30 0.99 5.65; H16 0.82 1.46 6.49; C17 1.70 1.64 4.45; H18 1.53 2.69 4.22; C19 -2.26 0.66 4.47; H20 -2.59 1.68 4.26; C21 -1.62 0.23 5.65; H22 -1.40 0.85 6.52; C23 -1.34 -1.16 5.52; H24 -0.85 -1.78 6.26; C25 -1.81 -1.58 4.26; H26 -1.75 -2.59 3.86; C27 -2.37 -0.45 3.60; H28 -2.78 -0.45 2.60; Ti(s) -0.27 1.08 0.12; Ti(s) 0.46 -1.82 -0.08"}, "run_times": ["a search for a fragment's poses with the learned potential PET-MAD (148 atoms): 959 s on 16 vCPUs (AMD EPYC).", "relaxations with a learned potential, and not DFT (148 atoms): 32 s on one shared H100.", "rev-vdW-DF2 relaxation of a slab, 5 runs (120 to 148 atoms): 53 to 1,305 s each on 16 vCPUs (AMD EPYC, Intel Xeon).", "rev-vdW-DF2 single point on a slab, with a search for lower electronic states, 3 runs (120 to 148 atoms): 42 to 878 s each on 16 vCPUs (AMD EPYC, Intel Xeon).", "r²SCAN+rVV10 single point on a slab, with a search for lower electronic states, 2 runs (120 to 148 atoms): 406 to 413 s each on 16 vCPUs (Intel Xeon).", "optB88-vdW single point on a slab, with a search for lower electronic states, 2 runs (120 to 148 atoms): 58 to 125 s each on 16 vCPUs (AMD EPYC, Intel Xeon).", "RPBE single point on a slab, with a search for lower electronic states, 2 runs (120 to 148 atoms): 42 to 140 s each on 16 vCPUs (AMD EPYC, Intel Xeon).", "rev-vdW-DF2 force constants of an adsorbate by finite differences in the DFT code, 5 runs (148 atoms): 1,004 to 3,075 s each on 16 vCPUs (AMD EPYC, Intel Xeon)."]}